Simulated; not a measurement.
{"formula": "CsAlO2", "space_group": "Fd-3m", "property": "Seebeck coefficient against doping and temperature", "of": {"carriers": "electrons"}, "method": {"name": "Boltzmann equation at a constant relaxation time, on HSE06's bands with spin–orbit coupling, as our own script fitted them to its levels and r²SCAN's", "program": "The DFT code and BoltzTraP2 26.3.1", "known_error": "In our only tests with gaps over 1 eV in r²SCAN, on three oxides and TiCoSb, whose gaps reach 2.2 eV, it fell short of all 14 measured coefficients, typically by a third."}, "notes": ["BoltzTraP2 interpolated the bands from 72 k-points that symmetry leaves distinct, and misses further points near the edges by about 1 meV.", "Each mass is that of one parabolic band with as many electrons and the same conductivity or Seebeck coefficient.", "While one sign of carrier conducts, the coefficient depends on how the relaxation time changes with energy, and not on its length. The second set of values has scattering in proportion to the density of states, which in doped crystals missed measurements by more, nearly always falling short, and sometimes had the wrong sign.", "Doping only moves the Fermi level in the static crystal's bands, which is crude at 10²¹ per cm³. Phonon drag and polarons are left out, and whether the crystal can be so doped or so heated isn't calculated.", "The remaining notes are on the crystal's structure and ground state.", "The gap in r²SCAN is typically 20 to 30% too narrow, by our tests."], "caution": "Some of these results are doubtful; see the notes after them.", "values": {"net_doping_per_cm3": [1e+18, 1e+19, 1e+20, 1e+21], "seebeck_coefficient_microvolt_per_K": {"300 K": [-357, -171, -48, null], "600 K": [-448, -254, -100, null], "900 K": [-519, -325, -168, -129]}, "seebeck_coefficient_with_scattering_by_density_of_states_microvolt_per_K": {"300 K": [-308, -132, -27, null], "600 K": [-397, -206, -53, null], "900 K": [-449, -254, -82, 45]}, "conductivity_over_relaxation_time_1e18_per_ohm_m_s": {"300 K": [0.08, 0.8, 7.4, null], "600 K": [0.078, 0.77, 7.2, null], "900 K": [0.073, 0.72, 6.6, 41]}, "fermi_level_above_the_conduction_band_bottom_eV": {"300 K": [-0.04, 0.04, 0.22, null], "600 K": [-0.14, -0.01, 0.2, null], "900 K": [-0.26, -0.08, 0.16, 0.47]}, "conductivity_mass_in_electron_masses": {"300 K": [0.35, 0.35, 0.38, null], "600 K": [0.36, 0.36, 0.39, null], "900 K": [0.39, 0.39, 0.43, 0.69]}, "seebeck_mass_in_electron_masses": {"300 K": [0.34, 0.35, 0.35, null], "600 K": [0.35, 0.35, 0.39, null], "900 K": [0.41, 0.41, 0.52, 1.6]}, "highest_power_factor_over_relaxation_time_1e10_W_per_m_K2_s": {"300 K": 11, "600 K": 41, "900 K": 67}, "doping_at_that_power_factor_per_cm3": {"300 K": 6e+20, "600 K": 8e+20, "900 K": 1e+21}, "seebeck_coefficient_at_that_power_factor_microvolt_per_K": {"300 K": -56, "600 K": -99, "900 K": -129}, "with_a_coefficient_of_at_least_100_microvolt_per_K": {"highest_power_factor_over_relaxation_time_1e10_W_per_m_K2_s": {"300 K": 2.4, "600 K": 39}, "doping_at_that_power_factor_per_cm3": {"300 K": 2e+19, "600 K": 8e+20}, "seebeck_coefficient_at_that_power_factor_microvolt_per_K": {"300 K": -129, "600 K": -100}}, "gap_of_these_bands_eV": 6.14}, "structure": {"origin_choice": 2, "cell": {"a": 8.126}, "sites": [["Cs", "8a", 0.125, 0.125, 0.125], ["Al", "8b", 0.375, 0.375, 0.375], ["O", "16d", 0.5, 0.5, 0.5]], "relaxed_in": "r²SCAN", "starting_structure": "a measured one from the Crystallography Open Database"}, "ground_state": {"method": "r²SCAN", "program": "dft", "energy_above_hull_meV_per_atom": 0, "magnetic_order": "none"}, "notes_on_the_results": {"notes": ["The bands are r²SCAN's, corrected by a fit to HSE06's own levels at 53 k-points. Near the edges the fit misses a point that is left out of it by about 1 meV, on average.", "The bands have a gap of 6.14 eV, against a gap of 5.37 eV in r²SCAN with spin–orbit coupling.", "Within 0.3 eV of their bottom, the conduction bands have minima at Γ (one valley).", "A null Seebeck coefficient at one doping is where the Fermi level would lie over 0.5 eV beyond the gap, which wasn't calculated.", "The highest power factor is sought among the dopings of 10¹⁷ to 10²¹ per cm³ that give the coefficient the carriers' own sign, and leave the Fermi level within 0.5 eV of the gap. At 300, 600 and 900 K it is still rising at one of those limits. At 300 and 600 K its coefficient is under 100 μV/K in size, so the carriers' own conduction of heat would leave a poor thermoelectric."]}, "run_times": {"this_property": ["r²SCAN+SOC single point with band energies, 4 runs (8 atoms, 4×4×4 k-mesh): from 5 s (bands at 4 k-points) to 10 s (bands at 20 k-points) on 4 vCPUs (AMD EPYC), summing to 30 s.", "r²SCAN+SOC single point with band energies (8 atoms, 4×4×4 k-mesh, bands at 78 k-points): 12 s on 16 vCPUs (AMD EPYC).", "Gaussian-process model of a hybrid's correction to the bands, 3 runs: 1 s each on 4 vCPUs (Intel Xeon), summing to 3 s.", "HSE06+SOC single point with band energies, 2 runs (8 atoms, 4×4×4 k-mesh, light settings): 37 s (bands at 20 k-points) and 59 s (bands at 25 k-points) on 16 vCPUs (AMD EPYC).", "BoltzTraP2, band interpolation and Boltzmann transport (8 atoms, 8 bands, 72 irreducible k-points): 5 s on 4 vCPUs (Intel Xeon).", "BoltzTraP2, band interpolation and search for valleys (8 atoms, 8 bands, 72 irreducible k-points): 3 s on 4 vCPUs (Intel Xeon).", "Together these used 32 vCPU-minutes."]}}